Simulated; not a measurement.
{"formula": "Y2Hf2O5Se2", "space_group": "I4/mmm", "property": "point defect", "of": {"defect": "Mg on Y's site"}, "method": {"name": "DD-RSH-CAM supercell at one k-point, with the atoms held where r²SCAN left them after a search in PBEsol, and corrected for its size", "program": "VASP 6.6.1, with our DFT code for the band gap and the permittivities, and pydefect 0.10.1 for the correction", "known_error": "Four deep acceptors' levels were 0.4 to 1.2 eV deeper than measured."}, "notes": ["Charges from +1 to −1 were calculated, in a supercell of 99 atoms whose images lie 11.8 Å apart. There, at one mean-value k-point, away from Γ, VASP relaxed nine defect structures with PBEsol, and then, with r²SCAN, the best at each charge that the defect held. A relaxation stops, often at its first step in the second functional, once it is predicted to gain under 4 meV more in the first or 8 meV in the second, and that gain is counted. One that runs out of steps may have up to 50 meV left. The size correction (after Kumagai and Oba) uses a static permittivity of 13.2 to 16.7 by axis.", "Only the nearest neighbours are listed, so longer bonds may be left out.", "A shallow level's depth isn't the hybrid's own, since the model takes its mass and permittivity from the study in r²SCAN.", "The remaining notes are on the crystal's structure and ground state.", "The gap in r²SCAN is typically 20 to 30% too narrow, by our tests.", "With spin–orbit coupling a gap in r²SCAN is usually too narrow, so it needn't be nearer the real one than the gap without."], "values": {"host_band_gap_eV": 3.61, "stable_charges": [0, -1], "further_charges_may_be_stable": true, "transition_levels": [{"charges": "0/-1", "above_valence_band_eV": 0.04, "below_conduction_band_eV": 3.57, "kind": "shallow acceptor"}]}, "structure": {"cell": {"a": 3.944, "c": 24.362}, "sites": [["Y", "4e", 0, 0, 0.3343], ["Hf", "4e", 0, 0, 0.0796], ["O", "2a", 0, 0, 0], ["O", "8g", 0, 0.5, 0.1031], ["Se", "4e", 0, 0, 0.2065]], "relaxed_in": "r²SCAN", "starting_structure": "a calculated one, made by putting other elements into a structure from the Materials Project or the Crystallography Open Database and relaxing it with the learned potential PET-OMat"}, "ground_state": {"method": "r²SCAN", "program": "our DFT code", "energy_above_hull_meV_per_atom": 35, "magnetic_order": "none"}, "notes_on_the_results": {"notes": ["VASP then ran DD-RSH-CAM on two of the defect's structures and on the perfect cell, with the atoms held. Those are the states that were stable in r²SCAN or might become so, and the hybrid hasn't tested any other charge. The valence-band top is the perfect cell's highest level, moved by r²SCAN's step from its k-point to the true top, and the gap of 3.6 eV is DD-RSH-CAM's by our DFT code. These values leave out spin–orbit coupling, which narrows the ground state's gap by 0.14 eV. DD-RSH-CAM's share of exact exchange falls from 100% at short range to 19% at long range, which is the inverse of the crystal's electronic permittivity, and is half way between at 0.4 Å. Where a band edge is made of d levels whose shell isn't full, DD-RSH-CAM's gap can be far too wide: by 1 to 3 eV in the monoxides from MnO to NiO (Liu et al., 2020, J. Phys.: Condens. Matter 32, 015502). In our tests it is 0.7 eV too wide in TiO₂, whose shell is empty, and in LiCoO₂, whose cobalt has no moment, it is 6.5 eV where HSE06 gives 4.2.", "As the Fermi level rises through the gap, the defect's charge goes from 0 to −1. (0/−1) is shallow: no deeper state of its hole was found, and a hydrogen-like model with a calculated band mass of 0.76 free-electron masses binds it by roughly 0.044 eV. No positive state was found to be stable in the gap (but no starting structure put a second hole into the first one's distortion).", "Counting from the valence-band top, the study from r²SCAN's energies, in HSE06's gap of 3.1 eV, has (0/−1) at 0.13 eV. That puts (0/−1) 2.97 eV below HSE06's conduction-band bottom. That study's energy at a charge of 0 isn't plain r²SCAN's, whose self-interaction tends to spread a carrier. The trapped hole's energy is taken from its orbital, as calculated in the same structure without that carrier.", "At a charge of −1, it has 5 Se at 2.54 to 2.71 Å, where Y had 4 O at 2.49 Å and 5 Se at 2.96 to 3.12 Å (of which 4 O are now 3.22 to 3.26 Å away), and lies 0.7 Å off the site."]}, "run_times": {"this_property": ["Our DFT code, r²SCAN DFPT permittivity and Born charges with their ground state (11 atoms, 100 k-points, further k-points of its own for the field's response): 57 s on 4 vCPUs (Intel Xeon 6975P-C).", "Our DFT code, RPA@r²SCAN dielectric matrix at one q-point with its ground state (11 atoms, 9 k-points, 790 empty bands, 150 eV screening cutoff): 8 s on 16 vCPUs (AMD EPYC).", "Our DFT code, DD-RSH-CAM single point (11 atoms, 49 k-points): 36 s on 16 vCPUs (AMD EPYC).", "Our DFT code, HSE06 single point (11 atoms, 49 k-points): 27 s on 16 vCPUs (AMD EPYC).", "Our DFT code, r²SCAN single point with band energies (11 atoms, 144 k-points, bands at 4 k-points): 10 s on 4 vCPUs (AMD EPYC).", "Our DFT code, r²SCAN DFPT Γ-point phonons, permittivity and Born charges with their ground state (11 atoms, 100 k-points, further k-points of its own for the field's response): 35 s on 16 vCPUs (AMD EPYC).", "pydefect, finite-size charge corrections, 18 runs: 2 to 7 s each on 4 vCPUs (AMD EPYC), summing to 60 s.", "Its runs, timed or not, include those on the perfect crystal, and the semilocal search for the defect's structures."]}}